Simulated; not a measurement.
{"formula": "Na3BP2", "space_group": "P2_1/c", "property": "point defect", "of": {"defect": "P vacancy", "site": ["P", "4e", 0.4475, 0.0605, 0.732]}, "method": {"name": "DD-RSH-CAM supercell at one k-point, with the atoms held where r²SCAN left them after a search in PBEsol, and corrected for its size", "program": "VASP 6.6.1, with our DFT code for the band gap and the permittivities, and pydefect 0.10.1 for the correction", "known_error": "Seven anion vacancies' levels were 0.2 eV from measured ones on average."}, "notes": ["Each charge's spin was chosen at a k-point that splits degenerate levels, and in PBEsol unless another came close there, so a higher one may be the true one.", "The remaining notes are on the crystal's structure and ground state.", "The gap in r²SCAN is typically 20 to 30% too narrow, by our tests."], "caution": "Some of these results are doubtful; see the notes after them.", "structure": {"cell": {"a": 6.97, "b": 9.227, "c": 9.112, "beta": 110.91}, "sites": [["Na", "4e", 0.2226, 0.0258, 0.3898], ["Na", "4e", 0.2417, 0.0676, 0.9761], ["Na", "4e", 0.2628, 0.7144, 0.1823], ["B", "4e", 0.226, 0.1715, 0.6821], ["P", "4e", 0.002, 0.7241, 0.3644], ["P", "4e", 0.4475, 0.0605, 0.732]], "relaxed_in": "r²SCAN", "starting_structure": "a measured one from the Crystallography Open Database"}, "values": {"host_band_gap_eV": 3.27, "stable_charges": [1, 0, -1, -2], "further_charges_may_be_stable": true, "transition_levels": [{"charges": "+1/0", "above_valence_band_eV": 2.25, "below_conduction_band_eV": 1.02}, {"charges": "0/-1", "above_valence_band_eV": 2.79, "below_conduction_band_eV": 0.49}, {"charges": "-1/-2", "above_valence_band_eV": 3.18, "below_conduction_band_eV": 0.09}]}, "ground_state": {"method": "r²SCAN", "program": "our DFT code", "energy_above_hull_meV_per_atom": 6, "magnetic_order": "none"}, "notes_on_the_results": {"notes": ["Charges from +3 to −3 were calculated, in a supercell of 72 atoms whose images lie 11.6 Å apart. There, at one mean-value k-point, away from Γ, VASP relaxed 14 defect structures with PBEsol, and then, with r²SCAN, the best at each charge that the defect held. A relaxation stops, often at its first step in the second functional, once it is predicted to gain under 4 meV more in the first or 8 meV in the second, and that gain is counted. One that runs out of steps may have up to 50 meV left. The size correction (after Kumagai and Oba) uses a static permittivity of 7.0 to 12.3 by axis. Of two sites it is on the one that is lowest at a charge of +3, by 0.02 eV in PBEsol. Its other charges were started only there, and on another site its levels may differ.", "VASP then ran DD-RSH-CAM on five of the defect's structures and on the perfect cell, with the atoms held. Those are the states that were stable in r²SCAN or might become so, and the hybrid hasn't tested any other charge. The valence-band top is the perfect cell's highest level, moved by r²SCAN's step from its k-point to the true top, and the gap of 3.3 eV is DD-RSH-CAM's by our DFT code. DD-RSH-CAM's share of exact exchange falls from 100% at short range to 22% at long range, which is the inverse of the crystal's electronic permittivity, and is half way between at 0.4 Å.", "As the Fermi level rises through the gap, the defect's charge seems to go from +1 to 0, then −1, then −2. (+1/0) lies 2.25 eV above the valence-band top and 1.02 eV below the conduction-band bottom. (0/−1) lies 2.79 eV above the valence-band top and 0.49 eV below the conduction-band bottom. (−1/−2) lies 3.18 eV above the valence-band top and 0.09 eV below the conduction-band bottom.", "Counting from the valence-band top, the study from r²SCAN's energies, in HSE06's gap of 2.6 eV, has (+1/0) at 1.75 eV; (0/−1) at 2.30 eV. That puts (+1/0) 0.85 eV and (0/−1) 0.31 eV below HSE06's conduction-band bottom.", "At a charge of +1, its nearest B (at first 1.77 Å away) moves about 0.45 Å inwards. At a charge of 0, with one unpaired electron and 60% of the atoms' spin on one B, its nearest B (at first 1.77 Å away) moves about 0.55 Å inwards. At a charge of −1, with two unpaired electrons and 48% of the atoms' spin on one B, its nearest B (at first 1.77 Å away) moves about 0.35 Å inwards. At a charge of −2, with one unpaired electron and 47% of the atoms' spin on one B, its nearest B (at first 1.77 Å away) moves about 0.25 Å outwards.", "That near the conduction-band bottom, and at so high a charge, (−1/−2) may not lie in the gap at all, given the error of the correction for the cell's size.", "The study in r²SCAN has these doubts, which the hybrid hasn't tested. A separate search, for the crystal's doping limits, found this defect lower, with a formation energy at the valence-band top of 4.82 eV at a charge of −1, though perhaps on another site. So a stable charge or a level may be missing or wrong here.", "In the study in r²SCAN, the last electron at a charge of −1 and −2 is bound hardly more deeply, if at all, than one that traps itself in the perfect crystal, which gains perhaps 0.22 eV with its self-interaction avoided. So it may belong or pass to the host, and those charges may not be stable.", "The remaining notes are on the crystal's structure and ground state.", "An estimate puts this formula's other structure higher. It rests on a stored DFT result in our DFT code's r²SCAN+rVV10, shifted by a fit to the scale of our DFT code's r²SCAN. Only the shift depends on a structure that a learned potential relaxed."]}, "run_times": {"this_property": ["Our DFT code, r²SCAN DFPT permittivity and Born charges with their ground state (24 atoms, 24 k-points, further k-points of its own for the field's response): 5 s on one H100 GPU.", "Our DFT code, RPA@r²SCAN dielectric matrix at one q-point with its ground state (24 atoms, 2 k-points, 2,284 empty bands, 100 eV screening cutoff): 3.9 min on 16 vCPUs (Intel Xeon).", "Our DFT code, DD-RSH-CAM single point (24 atoms, 20 k-points): 2.9 min on 32 vCPUs (Intel Xeon).", "Our DFT code, DD-RSH-CAM's screened stand-in single point with band energies (24 atoms, 20 k-points, bands at 4 k-points): 4.1 min on 32 vCPUs (Intel Xeon).", "Our DFT code, r²SCAN single point (24 atoms, 20 k-points): 23 s on 4 vCPUs (AMD EPYC 7R43).", "Our DFT code, HSE06 single point with band energies (24 atoms, 20 k-points, bands at 4 k-points): 3.0 min on 32 vCPUs (Intel Xeon).", "Our DFT code, r²SCAN single point with band energies (24 atoms, 40 k-points, bands at 4 k-points): 9 s on 16 vCPUs (AMD EPYC).", "Our DFT code, r²SCAN DFPT Γ-point phonons, permittivity and Born charges with their ground state (24 atoms, 24 k-points, further k-points of its own for the field's response): 60 s on 16 vCPUs (AMD EPYC).", "pydefect, finite-size charge corrections, 19 runs: 2 to 3 s each on 4 vCPUs, summing to 39 s.", "Its runs, timed or not, include those on the perfect crystal, and the semilocal search for the defect's structures."]}}